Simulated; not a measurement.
{"formula": "Ba3MgNb2O9", "space_group": "P-3m1", "property": "Seebeck coefficient against doping and temperature", "of": {"carriers": "electrons"}, "method": {"name": "Boltzmann equation at a constant relaxation time, on r²SCAN's bands with spin–orbit coupling", "program": "The DFT code and BoltzTraP2 26.3.1"}, "notes": ["BoltzTraP2 interpolated the bands from 131 k-points that symmetry leaves distinct, and misses further points near the edges by about 2 meV.", "Each mass is that of one parabolic band with as many electrons and the same conductivity or Seebeck coefficient.", "The values without an axis are for grains of all orientations side by side.", "While one sign of carrier conducts, the coefficient depends on how the relaxation time changes with energy, and not on its length. The second set of values has scattering in proportion to the density of states, which in doped crystals missed measurements by more, nearly always falling short, and sometimes had the wrong sign.", "Doping only moves the Fermi level in the static crystal's bands, which is crude at 10²¹ per cm³. Phonon drag and polarons are left out, and whether the crystal can be so doped or so heated isn't calculated.", "The remaining notes are on the crystal's structure and ground state.", "In a wide-gap oxide of Ti, V, Nb, Ta, Mo or W, the gap in r²SCAN is typically 0 to 15% below the measured edge of absorption, by our tests."], "caution": "Some of these results are doubtful; see the notes after them.", "values": {"net_doping_per_cm3": [1e+18, 1e+19, 1e+20, 1e+21], "seebeck_coefficient_microvolt_per_K": {"300 K": [-519, -328, -184, -104], "600 K": [-702, -505, -319, -158], "900 K": [-770, -572, -377, -191]}, "seebeck_coefficient_with_scattering_by_density_of_states_microvolt_per_K": {"300 K": [-414, -221, -65, -49], "600 K": [-552, -355, -175, -84], "900 K": [-646, -449, -260, -120]}, "seebeck_coefficient_by_axis_microvolt_per_K": {"a": {"300 K": [-516, -324, -181, -104], "600 K": [-701, -504, -318, -160], "900 K": [-774, -576, -380, -196]}, "c": {"300 K": [-530, -338, -194, -103], "600 K": [-705, -508, -319, -151], "900 K": [-762, -564, -368, -177]}}, "conductivity_over_relaxation_time_1e18_per_ohm_m_s": {"300 K": [0.027, 0.26, 2.4, 23], "600 K": [0.023, 0.23, 2.3, 22], "900 K": [0.021, 0.21, 2.1, 20]}, "conductivity_over_relaxation_time_by_axis_1e18_per_ohm_m_s": {"a": {"300 K": [0.03, 0.29, 2.6, 24], "600 K": [0.025, 0.25, 2.5, 24], "900 K": [0.023, 0.23, 2.3, 22]}, "c": {"300 K": [0.021, 0.2, 1.9, 20], "600 K": [0.019, 0.19, 1.9, 18], "900 K": [0.017, 0.17, 1.7, 16]}}, "fermi_level_above_the_conduction_band_bottom_eV": {"300 K": [-0.08, -0.02, 0.06, 0.18], "600 K": [-0.25, -0.13, 0.0, 0.15], "900 K": [-0.45, -0.27, -0.09, 0.12]}, "conductivity_mass_in_electron_masses": {"300 K": [1.0, 1.1, 1.2, 1.2], "600 K": [1.2, 1.2, 1.2, 1.3], "900 K": [1.3, 1.3, 1.3, 1.4]}, "seebeck_mass_in_electron_masses": {"300 K": [1.2, 1.3, 1.8, 3.8], "600 K": [2.5, 2.5, 2.7, 3.3], "900 K": [2.8, 2.9, 2.9, 3.0]}, "highest_power_factor_over_relaxation_time_1e10_W_per_m_K2_s": {"300 K": 24, "600 K": 54, "900 K": 73}, "doping_at_that_power_factor_per_cm3": {"300 K": 1e+21, "600 K": 1e+21, "900 K": 1e+21}, "seebeck_coefficient_at_that_power_factor_microvolt_per_K": {"300 K": -104, "600 K": -158, "900 K": -191}, "gap_of_these_bands_eV": 3.28}, "structure": {"cell": {"a": 5.785, "c": 7.1}, "sites": [["Ba", "1a", 0, 0, 0], ["Ba", "2d", "1/3", "2/3", 0.3331], ["Mg", "1b", 0, 0, 0.5], ["Nb", "2d", "1/3", "2/3", 0.8212], ["O", "3e", 0.5, 0, 0], ["O", "6i", 0.1718, 0.8282, 0.6745]], "relaxed_in": "r²SCAN", "starting_structure": "a measured one from the Crystallography Open Database"}, "ground_state": {"method": "r²SCAN", "program": "dft", "energy_above_hull_meV_per_atom": 0, "magnetic_order": "none"}, "notes_on_the_results": {"notes": ["The bands have a gap of 3.28 eV, against a gap of 3.30 eV without spin–orbit coupling.", "Within 0.3 eV of their bottom, the conduction bands have minima at Γ (one valley), at Γ (one valley, 0.13 eV higher) and at Γ (one valley, 0.19 eV higher).", "The highest power factor is sought among the dopings of 10¹⁷ to 10²¹ per cm³ that give the coefficient the carriers' own sign, and leave the Fermi level within 0.5 eV of the gap. At 300, 600 and 900 K it is still rising at one of those limits."], "on_the_method": {"known_error": "In our only tests with gaps over 1 eV in r²SCAN, on three oxides and TiCoSb, whose gaps reach 2.2 eV, it fell short of all 14 measured coefficients, typically by a third."}}, "run_times": {"this_property": ["r²SCAN+SOC single point with band energies, 2 runs (15 atoms, 4×4×4 k-mesh): 18 s (bands at 31 k-points) and 37 s (bands at 140 k-points) on 16 vCPUs (AMD EPYC).", "BoltzTraP2, band interpolation and Boltzmann transport (15 atoms, 15 bands, 131 irreducible k-points): 5 s on 4 vCPUs (AMD EPYC).", "BoltzTraP2, band interpolation and search for valleys (15 atoms, 15 bands, 131 irreducible k-points): 2 s on 4 vCPUs (AMD EPYC).", "Together these used 15 vCPU-minutes."]}}